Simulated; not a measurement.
{"formula": "SbAsSe3", "space_group": "P2_1/m", "property": "infrared spectrum", "method": {"name": "r²SCAN+rVV10, from the harmonic vibrations at Γ and the Born charges, with the response to a field in r²SCAN", "program": "dft", "known_error": "In our tests of r²SCAN on 200 measured infrared and Raman lines of 41 crystals, half of the frequencies were within 1.6% and nine in ten within 7%, soft ones worst, but no intensity was compared with a measurement."}, "notes": ["By symmetry, the optical modes are 10Ag + 5Bg, seen in Raman spectra alone; and 4Au + 8Bu, seen in infrared spectra alone.", "Only a few kinds of bond are examined in naming a mode's motion, so it may also stretch others.", "The lines are at their harmonic, transverse frequencies, and a negative one is imaginary. Stability away from Γ wasn't calculated. Intensities are areas, averaged over directions and for a mole of the formula as it's written. A relative one has the largest as 100, and is null where symmetry forbids the line. Brackets give the direction of the field that is absorbed. Only the main shares of the kinetic energy are given.", "The values leave out spin–orbit coupling."], "caution": "Some of these results are doubtful; see the notes after them.", "values": {"infrared_active_lines": 12, "strongest_line_cm-1": null, "as_calculated_for_the_unstable_structure": {"strongest_line_cm-1": 59, "its_intensity_km_per_mol": 672, "total_intensity_km_per_mol": 2601, "highest_polar_longitudinal_frequency_cm-1": 257, "lines": [{"frequency_cm-1": -39, "symmetry": "Au (∥ b)", "relative_intensity": 0, "raman_active": false, "kinetic_energy": "Se 92%"}, {"frequency_cm-1": 37, "symmetry": "Bu (⊥ b)", "relative_intensity": 24, "raman_active": false, "kinetic_energy": "Se 40%, Sb 33%, As 27%"}, {"frequency_cm-1": 39, "symmetry": "Au (∥ b)", "relative_intensity": 77, "raman_active": false, "kinetic_energy": "Sb 70%, Se 25%", "motion": "stretches Sb–Se"}, {"frequency_cm-1": 43, "symmetry": "Bg", "relative_intensity": null, "raman_active": true, "kinetic_energy": "Sb 88%"}, {"frequency_cm-1": 59, "symmetry": "Bu (⊥ b)", "relative_intensity": 100, "raman_active": false, "kinetic_energy": "Se 51%, As 49%"}, {"frequency_cm-1": 63, "symmetry": "Ag", "relative_intensity": null, "raman_active": true, "kinetic_energy": "Se 44%, Sb 28%, As 28%"}, {"frequency_cm-1": 71, "symmetry": "Ag", "relative_intensity": null, "raman_active": true, "kinetic_energy": "Se 44%, Sb 31%, As 25%"}, {"frequency_cm-1": 75, "symmetry": "Bg", "relative_intensity": null, "raman_active": true, "kinetic_energy": "Se 64%, As 28%", "motion": "stretches Sb–Se and As–Se"}, {"frequency_cm-1": 86, "symmetry": "Ag", "relative_intensity": null, "raman_active": true, "kinetic_energy": "Sb 47%, Se 42%"}, {"frequency_cm-1": 89, "symmetry": "Bg", "relative_intensity": null, "raman_active": true, "kinetic_energy": "Se 84%, As 16%"}, {"frequency_cm-1": 99, "symmetry": "Ag", "relative_intensity": null, "raman_active": true, "kinetic_energy": "Se 77%, Sb 20%"}, {"frequency_cm-1": 101, "symmetry": "Au (∥ b)", "relative_intensity": 32, "raman_active": false, "kinetic_energy": "Se 65%, As 35%"}, {"frequency_cm-1": 110, "symmetry": "Bg", "relative_intensity": null, "raman_active": true, "kinetic_energy": "Se 60%, As 40%"}, {"frequency_cm-1": 110, "symmetry": "Bu (⊥ b)", "relative_intensity": 74, "raman_active": false, "kinetic_energy": "Se 71%, Sb 27%"}, {"frequency_cm-1": 120, "symmetry": "Ag", "relative_intensity": null, "raman_active": true, "kinetic_energy": "Se 77%, As 19%"}, {"frequency_cm-1": 124, "symmetry": "Bg", "relative_intensity": null, "raman_active": true, "kinetic_energy": "Se 81%, As 16%", "motion": "stretches Sb–Se"}, {"frequency_cm-1": 131, "symmetry": "Au (∥ b)", "relative_intensity": 37, "raman_active": false, "kinetic_energy": "Se 63%, As 37%", "motion": "stretches As–Se"}, {"frequency_cm-1": 135, "symmetry": "Bu (⊥ b)", "relative_intensity": 4, "raman_active": false, "kinetic_energy": "Se 91%"}, {"frequency_cm-1": 142, "symmetry": "Bu (⊥ b)", "relative_intensity": 5, "raman_active": false, "kinetic_energy": "Se 89%"}, {"frequency_cm-1": 148, "symmetry": "Ag", "relative_intensity": null, "raman_active": true, "kinetic_energy": "Se 92%"}, {"frequency_cm-1": 160, "symmetry": "Ag", "relative_intensity": null, "raman_active": true, "kinetic_energy": "Se 73%, Sb 21%", "motion": "stretches Sb–Se"}, {"frequency_cm-1": 185, "symmetry": "Ag", "relative_intensity": null, "raman_active": true, "kinetic_energy": "As 55%, Se 36%", "motion": "stretches As–Se"}, {"frequency_cm-1": 187, "symmetry": "Bu (⊥ b)", "relative_intensity": 11, "raman_active": false, "kinetic_energy": "Se 41%, As 33%, Sb 26%", "motion": "stretches Sb–Se and As–Se"}, {"frequency_cm-1": 216, "symmetry": "Ag", "relative_intensity": null, "raman_active": true, "kinetic_energy": "Se 62%, Sb 36%", "motion": "stretches Sb–Se"}, {"frequency_cm-1": 219, "symmetry": "Bu (⊥ b)", "relative_intensity": 7, "raman_active": false, "kinetic_energy": "Se 61%, Sb 35%", "motion": "stretches Sb–Se"}, {"frequency_cm-1": 235, "symmetry": "Ag", "relative_intensity": null, "raman_active": true, "kinetic_energy": "Se 53%, As 45%", "motion": "stretches As–Se"}, {"frequency_cm-1": 249, "symmetry": "Bu (⊥ b)", "relative_intensity": 17, "raman_active": false, "kinetic_energy": "Se 48%, As 47%", "motion": "stretches As–Se"}]}}, "structure": {"cell": {"a": 6.014, "b": 3.999, "c": 10.818, "beta": 87.35}, "sites": [["Sb", "2e", 0.2708, 0.25, 0.4328], ["As", "2e", 1.0042, 0.25, 0.8567], ["Se", "2e", 0.625, 0.25, 0.7427], ["Se", "2e", 0.764, 0.25, 1.0446], ["Se", "2e", 0.8611, 0.25, 0.3755]], "relaxed_in": "r²SCAN+rVV10", "starting_structure": "a calculated one from the Alexandria database"}, "ground_state": {"method": "r²SCAN+rVV10", "program": "dft", "energy_above_hull_meV_per_atom": 102, "magnetic_order": "none"}, "notes_on_the_results": {"notes": ["No line or strength counts as a value, since the structure is unstable.", "The Born charges, as means over directions and each element's atoms, are 4.42 for Sb, 4.13 for As and −2.85 for Se. A line's dipole needn't follow from the mean Born charges, since their principal values run from 1.66 to 6.71 for Sb, from 1.74 to 6.99 for As and from −5.01 to −0.20 for Se.", "An imaginary frequency means that in r²SCAN+rVV10 the crystal would distort along that vibration. Moving the atoms along the vibration at 39i cm⁻¹ would lower the space group to P2_1.", "The remaining notes are on the crystal's structure and ground state.", "The crystal's relaxation moved far from the starting structure.", "Another structure of this formula, one from Alexandria in space group Pnma, lies 88 meV per atom below the crystal.", "In r²SCAN+rVV10, a gap as narrow as this crystal's is often half the real one, or less."]}, "run_times": {"this_property": ["r²SCAN+rVV10 finite-difference Γ-point phonons with their ground state, 2 runs (10 atoms): 2.5 min (144 k-points) and 7.7 min (560 k-points) on 16 vCPUs (AMD EPYC).", "r²SCAN DFPT permittivity and Born charges with their ground state (10 atoms, 144 k-points, 900-point k-mesh for the density and further k-points of its own for the field's response): 6.6 min on 16 vCPUs (AMD EPYC).", "Together these used 4.5 vCPU-hours."]}}